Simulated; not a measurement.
{"formula": "Cu2GeSe3", "space_group": "Imm2", "property": "relaxed structure and formation energy", "method": {"name": "r²SCAN", "program": "dft", "known_error": "On compounds other than oxides and halides in our tests, it missed measured formation enthalpies by 0.06 eV per atom and volumes by 1.6% on average. Its competing phases and elements may have used any of our builds. Put on one zero, their energies agreed within 0.13 meV per atom in nine of ten, but about one magnetic run in fifty ended in another state."}, "notes": ["A learned potential took the relaxation's first steps, and DFT finished it. No distortion of lower symmetry was looked for, except any that an order of spins or orbitals brings, so the crystal may be unstable against one.", "The hull is built from a list of measured and predicted phases of these elements, in the same method. Most of those were relaxed by a learned potential and then loosely by DFT, which in a few left the potential's cell as it was.", "In our tests the cohesive energies of 22 transition metals missed by 0.4 eV per atom on average, and a compound carries its elements' errors in proportion.", "The states at the Fermi level are averaged over about 0.1 eV.", "A label such as Se1 counts that element's sites, in the structure's order.", "The formation energy is relative to fcc Cu, diamond Ge and trigonal Se.", "r²SCAN puts Cu's and Ag's filled d levels too high, so such a compound's gap is typically 0.6 to 1.1 eV too narrow, and can close."], "values": {"formation_energy_eV_per_atom": -0.294, "energy_above_hull_meV_per_atom": 12, "cohesive_energy_eV_per_atom": 3.5, "band_gap_eV": 0.0, "states_at_fermi_level_per_eV_per_atom": 0.12, "unenhanced_sommerfeld_coefficient_mJ_per_K2_per_mol_of_atoms": 0.28, "density_g_per_cm3": 5.6, "volume_Å3_per_atom": 21.57, "magnetic_order": "none", "dimensions_of_bonding": 3, "is_polar": true, "nearest_neighbours_Å": {"Ge–Se": 2.37, "Cu–Se": 2.39}, "neighbours": {"Cu": "4 Se (2 at 2.39, 1 at 2.40 and 1 at 2.42 Å) [CuSe₄ tetrahedron, angles 107 to 113°]", "Ge": "4 Se (2 at 2.37 and 2 at 2.51 Å) [GeSe₄ tetrahedron, angles 105 to 114°]", "Se1": "2 Cu at 2.42 Å and 2 Ge at 2.51 Å", "Se2": "1 Ge at 2.37 Å and 3 Cu (2 at 2.39 and 1 at 2.40 Å)"}, "shortest_distances_of_other_pairs_Å": {"Cu–Ge": 3.82, "Cu–Cu": 3.92, "Ge–Ge": 3.99}, "lowest_mixture_of_other_formulas": [{"formula": "Cu5Ge2Se7", "space_group": "C2", "share_of_atoms": 0.933, "formation_energy_eV_per_atom": -0.311, "structure_is_by_analogy": true}, {"formula": "GeSe2", "space_group": "P2_1/c", "share_of_atoms": 0.05, "formation_energy_eV_per_atom": -0.317, "structure_is_from": "the Materials Project"}, {"formula": "Ge", "share_of_atoms": 0.017}], "energy_above_that_mixture_meV_per_atom": 12}, "measured": ["Measured: band gap 0.8 eV.", "Measured: band gap 0.78 eV.", "Measured: density 5.57 g/cm³.", "Measured: density 5.65 g/cm³.", "Measured: formation enthalpy -173.9 kJ/mol (298 K, EMF).", "Measured: formation enthalpy -174.5 kJ/mol (298 K, EMF).", "Measured on Cu2GeSe3 (Cc): volume 21.48 Å³/atom (293 K, diffraction)."], "structure": {"cell": {"a": 3.986, "b": 11.727, "c": 5.537}, "sites": [["Cu", "4d", 0, 0.3327, 0], ["Ge", "2a", 0, 0, 0.0293], ["Se", "2b", 0, 0.5, 0.255], ["Se", "4d", 0, 0.1699, 0.2629]], "relaxed_in": "r²SCAN", "before_relaxation": {"source": "a calculated one from the Materials Project", "space_group": "Imm2", "cell": {"a": 3.986, "b": 11.725, "c": 5.536}, "sites": [["Cu", "4d", 0, 0.3331, 0], ["Ge", "2a", 0, 0, 0.0284], ["Se", "2b", 0, 0.5, 0.2546], ["Se", "4d", 0, 0.17, 0.2623]]}}, "notes_on_the_results": {"notes": ["Through its 4 Se, Cu shares corners with 7 Cu (Cu–Se–Cu 109 to 113°) and 5 Ge. Through its 4 Se, Ge shares corners with 10 Cu and 2 Ge (Ge–Se–Ge 105°).", "Another structure of this formula, a measured one (COD 2108771) in space group Cc, is level with the crystal, and has nearly the same volume.", "The relaxed crystal is itself among the listed phases, one from the Materials Project, and the Materials Project or the COD lists a sample in its space group.", "No lower state came from starting with parallel spins.", "It has no gap, as the valence and conduction bands overlap, by at least 0.33 eV."]}, "run_times": {"relaxation_and_ground_state": ["r²SCAN single point, 5 runs (6 atoms): from 8 s (243 k-points, light settings) to 31 s (243 k-points, spin-polarised, light settings) on 4 vCPUs, summing to 87 s.", "r²SCAN relaxation (6 atoms, 320 k-points, 6 steps): 25 s on 4 vCPUs (AMD EPYC).", "r²SCAN single point with band energies, 2 runs (6 atoms, 360 k-points): 16 s (bands at 249 k-points) and 23 s (bands at 917 k-points) on 16 vCPUs (AMD EPYC).", "r²SCAN single point with band energies, 2 runs (6 atoms, 360 k-points): 15 s (bands at 25 k-points) and 26 s (bands at 31 k-points) on 4 vCPUs.", "Together these used 21 vCPU-minutes."]}}